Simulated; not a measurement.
{"formula": "YBO3", "space_group": "Cmcm", "property": "lattice thermal conductivity", "of": {"temperature_K": 600}, "method": {"name": "the phonons' Boltzmann equation with three-phonon, four-phonon and isotope scattering, and wave-like tunnelling between branches, on forces from r²SCAN", "program": "The DFT code, phono3py 4.13 and FourPhonon 1.3, with our own scripts for the force constants", "known_error": "In our test of r²SCAN near 300 K on 44 crystals that are bonded in three dimensions, it lay typically 13% above single crystals' measured values and 50% above polycrystals', and one in ten was off by a factor of 2."}, "notes": ["The crystal is taken as perfectly ordered, and any mixing of its elements on one kind of site, as in a solid solution, would usually lower the conductivity, and greatly if their masses differ widely.", "The conductivity is a mean over directions, for the perfect lattice as it is at 0 K, whether or not that survives to this temperature.", "The force constants were fitted to the forces in 48 randomly displaced supercells, with Born charges found by perturbation theory with r²SCAN.", "The strongest bonds set the cubic forces' share, which says little of a loosely held atom.", "The carriers' medians are weighted by the heat that each mode carries, and that of the free path needn't be the product of the other two. These medians follow whichever modes still carry the heat, so more scattering can raise them.", "Branches are counted from the lowest at each wavevector.", "The phonons' mesh has 210 wavevectors, and a listed mode's share of the heat is that of all its equivalent wavevectors together. The modes nearest Γ also stand for the longer waves that the mesh misses, so their shares, and those of the lowest frequencies, depend on the mesh.", "Tunnelling between branches is in the conductivity, and is left out of the shares of the heat and of the medians.", "The grains' walls are taken to scatter every phonon. The values by axis within one grain have the bulk crystal's tunnelling.", "An element's sites are numbered in the order in which the structure lists them.", "Wavevectors q are in the reciprocal axes of the conventional cell.", "The remaining notes are on the crystal's structure and ground state.", "The gap in r²SCAN is typically 20 to 30% too narrow, by our tests."], "values": {"conductivity_W_per_m_K": 4.1, "conductivity_by_axis_W_per_m_K": {"a": 3.4, "b": 3.7, "c": 5.2}, "isotopically_pure_conductivity_W_per_m_K": 4.1, "conductivity_in_100_nm_grains_W_per_m_K": 3.2, "conductivity_by_axis_within_one_100_nm_grain_W_per_m_K": {"a": 2.6, "b": 2.8, "c": 4.0}, "frequency_below_which_heat_is_carried_in_100_nm_grains_cm-1": {"50%": 91, "90%": 345}, "percent_of_heat_by_the_lowest_three_branches_in_100_nm_grains": 67, "lattice_thermal_diffusivity_mm2_per_s": 1.3, "isochoric_heat_capacity_MJ_per_m3_K": 3.26, "heat_carriers": {"median_free_path_nm": 24, "median_speed_km_per_s": 4.2, "median_lifetime_ps": 5.1, "percent_of_heat_capacity_that_carries_half_the_heat": 0.43}, "frequency_below_which_heat_is_carried_cm-1": {"50%": 81, "90%": 257}, "percent_of_heat_by_frequency_cm-1": {"0 to 50": 18, "50 to 100": 47, "100 to 150": 17, "150 to 200": 5, "200 to 250": 2, "250 to 300": 2, "300 to 350": 1, "350 to 400": 2, "400 to 450": 1, "over 450": 5}, "percent_of_heat_by_branch": {"1": 26, "2": 23, "3": 26, "4": 3, "5": 4, "6": 1, "7 to 90": 18}, "modes_that_carry_the_most_heat": [{"branch": 3, "at": "q = (0, 0, 1/5)", "equivalent_wavevectors": 2, "frequency_cm-1": 66, "speed_km_per_s": 8.6, "lifetime_ps": 15, "percent_of_heat": 6.5}, {"branch": 3, "at": "q = (0, 1/7, 0)", "equivalent_wavevectors": 2, "frequency_cm-1": 58, "speed_km_per_s": 7.7, "lifetime_ps": 12, "percent_of_heat": 3.8}, {"branch": 3, "at": "q = (1/3, 0, 0)", "equivalent_wavevectors": 2, "frequency_cm-1": 76, "speed_km_per_s": 7.3, "lifetime_ps": 8.2, "percent_of_heat": 3.5}, {"branch": 3, "at": "q = (0, 1/7, 1/5)", "equivalent_wavevectors": 4, "frequency_cm-1": 90, "speed_km_per_s": 7.9, "lifetime_ps": 5.3, "percent_of_heat": 3.4}, {"branch": 1, "at": "q = (0, 1/7, 1/5)", "equivalent_wavevectors": 4, "frequency_cm-1": 47, "speed_km_per_s": 4.4, "lifetime_ps": 16, "percent_of_heat": 3.0}, {"branch": 1, "at": "q = (1/3, 1/7, 1/5)", "equivalent_wavevectors": 8, "frequency_cm-1": 64, "speed_km_per_s": 4.2, "lifetime_ps": 7.7, "percent_of_heat": 2.7}, {"branch": 3, "at": "q = (1/3, 1/7, 1/5)", "equivalent_wavevectors": 8, "frequency_cm-1": 114, "speed_km_per_s": 6.7, "lifetime_ps": 2.9, "percent_of_heat": 2.7}, {"branch": 2, "at": "q = (0, 0, 1/5)", "equivalent_wavevectors": 2, "frequency_cm-1": 40, "speed_km_per_s": 5.0, "lifetime_ps": 18, "percent_of_heat": 2.6}], "heat_capacity_weighted_anharmonic_linewidth_percent_of_frequency": 3.5, "cubic_forces_at_classical_thermal_displacements_percent_of_harmonic": 16, "four_phonon_percent_of_heat_carrying_phonons_scattering": 7, "tunnelling_percent_of_conductivity": 15}, "structure": {"cell": {"a": 11.34, "b": 6.538, "c": 8.821}, "sites": [["Y", "4a", 0, 0, 0], ["Y", "8e", 0.3296, 0, 0], ["B", "4c", 0, 0.4241, 0.25], ["B", "8g", 0.1204, 0.7862, 0.25], ["O", "4c", 0, 0.8818, 0.25], ["O", "8f", 0, 0.3156, 0.1066], ["O", "8g", 0.1085, 0.5568, 0.25], ["O", "16h", 0.1751, 0.1587, 0.6084]], "relaxed_in": "r²SCAN", "starting_structure": "a calculated one from the Materials Project"}, "ground_state": {"method": "r²SCAN", "program": "dft", "energy_above_hull_meV_per_atom": 0, "magnetic_order": "none"}, "notes_on_the_results": {"notes": ["The conductivity would be 7% higher without four-phonon scattering, and unchanged in the relaxation-time approximation.", "Our own correction for the longest sound waves, which phono3py's mesh samples poorly, gives 16% of the conductivity.", "Tunnelling isn't calculated again for the mean values without four-phonon scattering, with one isotope of each element and in grains, but is held at 0.63 W/(m K).", "By the fitted force constants, the lowest optical mode at Γ is 118 cm⁻¹, moving the atoms mostly along a, with 96% of its kinetic energy on Y (61% on Y1 and 35% on Y2); and the lowest mode of the waves that double the cell, at q = (0, 0, 1/2), is 87 cm⁻¹, moving the atoms mostly along a, with 76% of its kinetic energy on Y (41% on Y2 and 35% on Y1) and 20% on O.", "A separate calculation of its harmonic spectrum, by frozen waves, found no imaginary mode at its own wavevectors."]}, "run_times": {"this_property": ["Drawing of randomly displaced supercells: 3 s on 4 vCPUs (AMD EPYC).", "r²SCAN single point, 52 runs: from 8 s (90 atoms, 4 k-points) to 34 s (150 atoms, 6 k-points) on 16 vCPUs (AMD EPYC), summing to 16 min.", "r²SCAN DFPT permittivity and Born charges with their ground state (30 atoms, 36 k-points, further k-points of its own for the field's response): 17 s on 16 vCPUs (AMD EPYC).", "phono3py and FourPhonon, phonon Boltzmann transport with three-phonon scattering and randomly sampled four-phonon processes, after a fit of force constants to given forces (30 atoms, 210 three-phonon q-points): 6.0 min on 16 vCPUs (AMD EPYC).", "Together these used 5.9 vCPU-hours."]}}